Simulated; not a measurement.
{"formula": "CuAu2Zn4", "space_group": "R-3m", "property": "electric field gradients and quadrupole couplings", "method": {"name": "r²SCAN", "program": "dft", "known_error": "These runs use's own PAW data, which differ from the ground state's."}, "notes": ["The gradients are for atoms at rest. Vzz is the tensor's principal value of largest size. A coupling is the size of eQVzz/h, for the isotope's tabulated quadrupole moment Q (Stone, IAEA, INDC(NDS)-0833, 2021). A site's number counts its element's sites in the structure's order.", "Spin–orbit coupling is left out, which can move the gradients at and beside Au. In our tests it moved some heavy elements' by next to nothing, and Bi's in Bi₂Se₃ by over half."], "caution": "Some of these results are doubtful; see the notes after them.", "structure": {"cell": {"a": 4.304, "c": 20.622}, "sites": [["Cu", "3a", 0, 0, 0], ["Au", "6c", 0, 0, 0.2518], ["Zn", "6c", 0, 0, 0.1269], ["Zn", "6c", 0, 0, 0.3802]], "relaxed_in": "r²SCAN", "starting_structure": "a calculated one from the Alexandria database"}, "values": {"sites": {"Cu": {"Vzz_1e21_V_per_m2": null}, "Au": {"Vzz_1e21_V_per_m2": 1.02, "asymmetry": 0.0, "Vzz_axis": "along c (towards a neighbouring Zn)", "isotope": "197Au", "quadrupole_coupling_size_MHz": 13.5, "highest_NQR_line_MHz": 6.74}, "Zn1": {"Vzz_1e21_V_per_m2": -3.09, "asymmetry": 0.0, "isotope": "67Zn", "quadrupole_coupling_size_MHz": 9.13, "highest_NQR_line_MHz": 2.74}, "Zn2": {"Vzz_1e21_V_per_m2": 3.72, "asymmetry": 0.0, "isotope": "67Zn", "quadrupole_coupling_size_MHz": 11.0, "highest_NQR_line_MHz": 3.3}}}, "ground_state": {"method": "r²SCAN", "program": "dft", "energy_above_hull_meV_per_atom": 11, "magnetic_order": "none"}, "notes_on_the_results": {"notes": ["In 10²¹ V/m², Vzz comes out as +0.21 (asymmetry 0.00) at Cu. That isn't given as a value, since it changes much with the k-points.", "At Au, a coarser mesh of k-points changes the gradient by 8%.", "By Löwdin's projections in the DFT code, Au's d orbitals hold 9.77 electrons, and dxy + dx²−y² − (dxz + dyz)/2 − dz² is −0.01, with z along the axis of Vzz. These counts move charge from anions to cations, so they compare only between sites with like neighbours, and to about 0.03 electron. A positive imbalance makes Vzz more positive, but uneven p orbitals, which aren't counted, often outweigh it.", "The gradient at Au is less sure than the known error says. Those of linear gold(I) were 11 to 38% too small, and those of square-planar gold(III) up to 1.9 mm/s off, most of all where the measured one is near zero.", "At Zn1 and Zn2, a coarser mesh of k-points may change the gradient by up to a quarter, or by 0.04 × 10²¹ V/m² where it is small."]}, "run_times": {"this_property": ["r²SCAN single point with electric field gradients (7 atoms, 4,000 k-points): 57 s on 4 vCPUs (Intel Xeon).", "r²SCAN single point with electric field gradients on a coarser k-mesh as a check (7 atoms, 2,048 k-points): 32 s on 4 vCPUs (Intel Xeon).", "r²SCAN single point (7 atoms, 864 k-points): 24 s on 4 vCPUs (AMD EPYC).", "Together these used 7.5 vCPU-minutes."]}}